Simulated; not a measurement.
{"formula": "C16H17N3O4", "space_group": "P-1", "property": "point defect", "of": {"defect": "C vacancy", "site": ["C", "2i", 0.4533, 0.7391, 0.2387]}, "method": {"name": "r²SCAN+rVV10 supercell at one k-point, searched from several starting structures in PBEsol, corrected for its size, and set against HSE06's band edges", "program": "VASP 6.6.1, with our DFT code for the band edges and the permittivity, and pydefect 0.10.1 for the correction"}, "caution": "Some of these results are doubtful; see the notes after them.", "structure": {"cell": {"a": 6.433, "b": 10.534, "c": 11.297, "alpha": 75.4, "beta": 85.52, "gamma": 75.97}, "sites": [["C", "2i", 0.0132, 0.2473, 0.4899], ["C", "2i", 0.0337, 0.4007, 0.1616], ["C", "2i", 0.0885, 0.3145, 0.5696], ["C", "2i", 0.0944, 0.0823, 0.3674], ["C", "2i", 0.0974, 0.746, 0.9798], ["C", "2i", 0.1161, 0.2192, 0.0563], ["C", "2i", 0.1223, 0.8887, 0.6577], ["C", "2i", 0.1196, 0.4701, 0.2389], ["C", "2i", 0.1609, 0.1511, 0.4412], ["C", "2i", 0.1796, 0.5669, 0.874], ["C", "2i", 0.1792, 0.2948, 0.1254], ["C", "2i", 0.2042, 0.7223, 0.5407], ["C", "2i", 0.2434, 0.6402, 0.9453], ["C", "2i", 0.2708, 0.0999, 0.0268], ["C", "2i", 0.2718, 0.7893, 0.6151], ["C", "2i", 0.4533, 0.7391, 0.2387], ["H", "2i", 0.1481, 0.8037, 0.0347], ["H", "2i", 0.1904, 0.4396, 0.7034], ["H", "2i", 0.2068, 0.0062, 0.3312], ["H", "2i", 0.2611, 0.3009, 0.5771], ["H", "2i", 0.2489, 0.0908, 0.9347], ["H", "2i", 0.246, 0.0073, 0.0907], ["H", "2i", 0.2968, 0.4858, 0.8474], ["H", "2i", 0.329, 0.1282, 0.4634], ["H", "2i", 0.3172, 0.6453, 0.5057], ["H", "2i", 0.3432, 0.2694, 0.1556], ["H", "2i", 0.2863, 0.7812, 0.2609], ["H", "2i", 0.4087, 0.6144, 0.9734], ["H", "2i", 0.4356, 0.1047, 0.0366], ["H", "2i", 0.4368, 0.7637, 0.643], ["H", "2i", 0.4653, 0.7331, 0.1428], ["H", "2i", 0.4484, 0.1933, 0.7508], ["H", "2i", 0.4363, 0.5525, 0.3098], ["O", "2i", 0.0635, 0.0492, 0.7701], ["O", "2i", 0.3143, 0.4524, 0.2514], ["O", "2i", 0.3919, 0.9519, 0.7352], ["O", "2i", 0.469, 0.3896, 0.6815], ["N", "2i", 0.0266, 0.4481, 0.7019], ["N", "2i", 0.0491, 0.6122, 0.3716], ["N", "2i", 0.197, 0.9674, 0.7265]], "relaxed_in": "r²SCAN+rVV10", "starting_structure": "a measured one from the Crystallography Open Database"}, "values": {"host_band_gap_eV": 2.6, "stable_charges": [0], "transition_levels": [], "formation_energy_with_fermi_level_at_valence_band_top_eV": {"0": 0.14}, "formation_energy_with_fermi_level_in_mid_gap_eV": 0.14, "growth_for_these_energies": {"chemical_potentials_from_elements_at_0_K_eV": {"C": 0.0}, "in_equilibrium_with": ["the phases into which the crystal would decompose, in its place", "elemental C", "solid H₂O from the Materials Project", "solid NH₃·H₂O", "solid CH₄ from the Materials Project"]}}, "ground_state": {"method": "r²SCAN+rVV10", "program": "our DFT code", "energy_above_hull_meV_per_atom": 289, "magnetic_order": "none"}, "notes_on_the_results": {"notes": ["Charges from +2 to −2 were calculated, in a supercell of 160 atoms whose images lie 10.9 Å apart. There, at one mean-value k-point, away from Γ, VASP relaxed 15 defect structures with PBEsol, and then, with r²SCAN+rVV10, the best at each charge that the defect held. A relaxation stops, often at its first step in the second functional, once it is predicted to gain under 4 meV more in the first or 8 meV in the second, and that gain is counted. One that runs out of steps may have up to 50 meV left. The size correction (after Kumagai and Oba) uses a static permittivity of 2.8 to 5.5 by axis. Of three sites it is on the one that is lowest at a charge of 0, by 1.94 and 2.27 eV in PBEsol. Its other charges were started only there, and on another site its levels may differ. Of the 16 sites that C has, only three were calculated.", "Aligned by the mean electrostatic potential, HSE06's valence-band top lies 0.31 eV below r²SCAN+rVV10's, and its conduction-band bottom 0.38 eV above r²SCAN+rVV10's, whose gap is 1.91 eV with the supercell's settings. Unless it is said below, a deep level stays put while those edges move, so its depth changes by that edge's shift.", "The defect is neutral at every Fermi level, with no level in the gap.", "At a charge of 0, one H atom nearby moves 1.6 Å, into the empty site, and then has 1 H at 0.76 Å, while 2 other H atoms move 1.0 to 1.4 Å, and 4 atoms have between them formed 1 H–H bond of 0.76 Å and 1 H–O bond of 0.97 Å.", "By these energies the crystal can't form from H₂, N₂ and O₂ at 1000 K and 1 bar (−0.71 eV for H, −1.03 eV for N and −1.10 eV for O), so, of the growths that its competing phases allow, the one that needs the least of those gases is taken, whether or not it is the best. These energies put the crystal 289 meV per atom above its competing phases of other formulas, so it is taken as level with them, which narrows the chemical potentials' range or fixes them.", "No growth is in equilibrium with so unstable a crystal. Its own atoms' chemical potentials are on average 0.29 eV higher than those that are used, and one element's may be many times that, which would shift the formation energies, but not the levels.", "Only the nearest neighbours are listed, so longer bonds may be left out. HSE06 often makes so wide a gap too narrow, by a few tenths of an eV or, in the widest, by over 2 eV, so levels may lie further from one edge or both than is given, and one just inside the true gap may be missed. The edges' error also passes into the formation energies of charged states, and of those with a shallow or localised carrier.", "The remaining notes are on the crystal's structure and ground state.", "Its volume ends 9% smaller than in the measured structure from which it began. The calculation leaves out thermal and zero-point expansion.", "In our tests on crystals of molecules, so narrow a gap in r²SCAN+rVV10 was typically 25 to 40% narrower than HSE06's, which may itself be too narrow."], "on_the_method": {"known_error": "This sort of defect wasn't checked systematically, but donors' levels deeper than 0.1 eV were 0.4 eV from measured ones on average, and anion vacancies' 0.6 eV; formation energies were 0.5 eV off for Schottky and Frenkel pairs, nearly all in halides, and a like calculation of neutral oxygen vacancies was 0.8 eV off."}}, "run_times": {"this_property": ["Our DFT code, r²SCAN single point, 2 runs (80 atoms): 12 s (16 k-points) and 54 s (72 k-points) on 16 vCPUs (Intel Xeon).", "Our DFT code, r²SCAN single point with band energies, 4 runs (80 atoms): from 9 s (16 k-points, bands at 15 k-points) to 22 s (16 k-points, bands at 89 k-points) on 16 vCPUs (AMD EPYC), summing to 61 s.", "Our DFT code, HSE06 single point with band energies (80 atoms, 12 k-points, bands at 2 k-points): 3.6 min on 32 vCPUs (Intel Xeon).", "Our DFT code, r²SCAN DFPT Γ-point phonons, permittivity and Born charges with their ground state (80 atoms, 24 k-points, further k-points of its own for the field's response): 4.1 min on 16 vCPUs (AMD EPYC).", "pydefect, finite-size charge corrections, 10 runs: 2 to 4 s each on 4 vCPUs, summing to 27 s.", "Its runs, timed or not, include those on the perfect crystal, and any on an element, but not those behind its hull of competing phases."]}}